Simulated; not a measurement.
{"formula": "TbPtSb", "space_group": "F-43m", "property": "point defect", "of": {"defect": "Tb vacancy"}, "method": {"name": "HSE06 supercell at one k-point, with the atoms held where r²SCAN left them after a search in PBEsol, and corrected for its size", "program": "VASP 6.6.1, with our DFT code for the band gap and the permittivities, our DFT code for the step to the valence-band top, and pydefect 0.10.1 for the correction", "known_error": "This sort of defect wasn't checked systematically, but donors' levels deeper than 0.1 eV were 0.3 eV from measured ones on average, and anion vacancies' 0.5 eV. Any check of this hybrid's levels against measurement, here or in the notes, used r²SCAN's step from the supercell's highest filled level to the valence-band top. None was repeated with the hybrid's own step, which is used here. That step is calculated in our DFT code, and is taken to be the same in VASP."}, "notes": ["This method can miss carriers that trap themselves on low-spin Co in its oxides, so it may miss one on Pt here, and a shallow level may in truth be deep.", "A shallow level's depth isn't the hybrid's own, since the model takes its mass and permittivity from the study in r²SCAN.", "The remaining notes are on the crystal's structure and ground state.", "Tb is calculated as trivalent, with its 4f electrons held in the core, so their moment and levels are left out. Its PAW file is pslibrary's, regenerated with an added f projector that was set by agreement with VASP.", "The ground state's band edges weren't searched for again with spin–orbit coupling, so its gap with that may be too wide. The ground state's two gaps alone don't show whether spin–orbit coupling has inverted the bands.", "With spin–orbit coupling a gap in r²SCAN is usually too narrow, unless the bands are inverted, so it needn't be nearer the real one than the gap without.", "The ground state's values with spin–orbit coupling are our DFT code's without it, plus the changes that VASP finds in r²SCAN, since our DFT code can't add it with our PAW files that hold 4f electrons in the core."], "caution": "Some of these results are doubtful; see the notes after them.", "structure": {"cell": {"a": 6.59}, "sites": [["Tb", "4a", 0, 0, 0], ["Pt", "4c", 0.25, 0.25, 0.25], ["Sb", "4b", 0.5, 0.5, 0.5]], "relaxed_in": "r²SCAN", "starting_structure": "a calculated one from the Materials Project"}, "values": {"host_band_gap_eV": 0.81, "stable_charges": [0, -1, -2, -3], "transition_levels": [{"charges": "0/-1", "above_valence_band_eV": 0.01, "below_conduction_band_eV": 0.8, "kind": "shallow acceptor"}, {"charges": "-1/-2", "above_valence_band_eV": 0.05, "below_conduction_band_eV": 0.77, "kind": "shallow acceptor"}, {"charges": "-2/-3", "above_valence_band_eV": 0.11, "below_conduction_band_eV": 0.7, "kind": "shallow acceptor"}]}, "ground_state": {"method": "r²SCAN", "program": "our DFT code", "energy_above_hull_meV_per_atom": 0, "magnetic_order_without_4f_moments": "none"}, "notes_on_the_results": {"notes": ["Charges from +3 to −3 were calculated, in a supercell of 48 atoms whose images lie 11.4 Å apart. There, at one mean-value k-point, away from Γ, VASP relaxed 17 defect structures with PBEsol, and then, with r²SCAN, the best at each charge that the defect held. A relaxation stops, often at its first step in the second functional, once it is predicted to gain under 4 meV more in the first or 8 meV in the second, and that gain is counted. One that runs out of steps may have up to 50 meV left. The size correction (after Kumagai and Oba) uses a static permittivity of 19.3. Across a direct gap of only 0.47 eV that permittivity may be too large, and so the correction too small.", "VASP then ran HSE06 on four of the defect's structures and on the perfect cell, with the atoms held. Those are the states that were stable in r²SCAN or might become so, and the hybrid hasn't tested any other charge. The valence-band top is the perfect cell's highest level, moved by HSE06's own step from its k-point to the true top, and the gap of 0.8 eV is HSE06's by our DFT code. These values leave out spin–orbit coupling, which narrows the ground state's gap by 0.24 eV. The 4f electrons of Tb are held in the core, so any band edge, level or trapping that they would bring is left out. The step from the perfect cell's highest filled level to the valence-band top is 0.62 eV, by two HSE06 runs in our DFT code on r²SCAN's structures: the perfect supercell at its one k-point, and the crystal's own cell on a k-mesh. Having only one k-point shifts that level, usually downwards through the exact exchange, and counting the step from it cancels that error.", "As the Fermi level rises through the gap, the defect's charge goes from 0 to −1, then −2, then −3. (0/−1) is shallow: no deeper state of its hole was found, and a hydrogen-like model with a calculated band mass of 0.32 free-electron masses binds it by roughly 0.012 eV. (−1/−2) is shallow: no deeper state of its hole was found, and a hydrogen-like model with a calculated band mass of 0.32 free-electron masses binds it by roughly 0.048 eV. (−2/−3) is shallow: no deeper state of its hole was found, and a hydrogen-like model with a calculated band mass of 0.32 free-electron masses binds it by roughly 0.11 eV. No positive state was found to be stable in the gap.", "Counting from the valence-band top, the study from r²SCAN's energies, in the same gap, has (0/−1) shallow, about 0.012 eV from the valence-band top by a hydrogen-like model; (−1/−2) shallow, about 0.048 eV from the valence-band top by a hydrogen-like model; (−2/−3) shallow, about 0.11 eV from the valence-band top by a hydrogen-like model.", "At a charge of −3, its 4 nearest Pt (at first 2.85 Å away) move about 0.1 Å outwards, and its 6 nearest Sb (at first 3.29 Å away) move about 0.1 Å inwards.", "The remaining notes are on the crystal's structure and ground state.", "Without spin–orbit coupling, a narrow gap in r²SCAN of a compound of Sb, Te, Hg or Tl can be too wide as well as too narrow."]}, "run_times": {"this_property": ["Our DFT code, r²SCAN single point (3 atoms, 5×5×5 k-mesh): 4 s on 4 vCPUs (Intel Xeon).", "Our DFT code, HSE06 single point (3 atoms, 6×6×6 k-mesh): 20 s on 16 vCPUs (Intel Xeon).", "Our DFT code, r²SCAN single point with band energies (3 atoms, 7×7×7 k-mesh, bands at 4 k-points): 6 s on 4 vCPUs (Intel Xeon).", "Our DFT code, r²SCAN DFPT Γ-point phonons, permittivity and Born charges with their ground state (3 atoms, 8×8×8 k-mesh, 10×10×10 non-uniform k-mesh for the field's response in a reduced basis): 2.0 min on 4 vCPUs (AMD EPYC).", "pydefect, finite-size charge corrections, 24 runs: 2 s each on 4 vCPUs (AMD EPYC), summing to 48 s.", "Our DFT code, HSE06 single point of the perfect supercell for the step to the valence-band top (48 atoms, 1 k-point): 36 s on 16 vCPUs (Intel Xeon).", "Our DFT code, HSE06 single point with band edges for the step to the valence-band top (3 atoms, 392 k-points): 23 s on 16 vCPUs (Intel Xeon).", "Its runs, timed or not, include those on the perfect crystal, and the semilocal search for the defect's structures."]}}